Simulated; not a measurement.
{"formula": "KGaAsH", "space_group": "P3m1", "property": "band gap", "method": {"name": "HSE06, without phonons or spin–orbit coupling, but for the values that name the coupling", "program": "dft", "known_error": "In our tests on 150 semiconductors to which it gave 1 to 4 eV, HSE06 missed the measured gap by 0.3 eV on average, and was up to about 1 eV too narrow in ionic ones."}, "notes": ["In our tests on 16 gaps under 4 eV, HSE06 with the coupling was 0.2 eV narrower than measured on average, and it can be 1 eV narrower in an ionic crystal."], "structure": {"cell": {"a": 4.059, "c": 5.942}, "sites": [["K", "1a", 0, 0, 0], ["Ga", "1b", "1/3", "2/3", 0.4533], ["As", "1c", "2/3", "1/3", 0.5915], ["H", "1b", "1/3", "2/3", 0.1791]], "relaxed_in": "r²SCAN", "starting_structure": "a calculated one from the Alexandria database"}, "values": {"band_gap_eV": 1.89, "gap_type": "direct", "valence_top_at": "A", "conduction_bottom_at": "A", "least_direct_gap_eV": 1.89, "band_gap_with_spin_orbit_eV": 1.79}, "ground_state": {"method": "r²SCAN", "program": "dft", "energy_above_hull_meV_per_atom": 0, "band_gap_eV": 1.51, "magnetic_order": "none"}, "notes_on_the_results": {"notes": ["The gap with spin–orbit coupling is HSE06's, less the 0.10 eV that the coupling takes from the gap in r²SCAN on this structure."]}, "run_times": {"this_property": ["HSE06 single point (4 atoms, 144 k-points): 12 s on 16 vCPUs (Intel Xeon).", "r²SCAN+SOC single point with band energies (4 atoms, 144 k-points, with a search for the band edges over many further k-points): 4 s on 16 vCPUs (AMD EPYC).", "Together these used 4.3 vCPU-minutes.", "Of these, the runs added for a study of the band edges with spin–orbit coupling (methods run: r²SCAN+SOC) used 64 vCPU-seconds.", "A calculation may also rest on runs that weren't added for it."]}}